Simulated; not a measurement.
{"formula": "Sr2HoNbO6", "space_group": "P2_1/c", "property": "quasiparticle band gap", "method": {"name": "G₀W₀ from r²SCAN, without phonons or spin–orbit coupling", "program": "our DFT code", "known_error": "In our tests on 47 oxides of early transition metals, G₀W₀ from r²SCAN was nearly always too wide: by 0.3 eV on average against ten band gaps, and by 1.2 against 37 edges of absorption. With Ti, V or Cr that is probably partly because our basis is incomplete."}, "notes": ["The 4f electrons of Ho are held in the core, so this is the gap between the other bands, and any 4f level inside it is missed. There is no harder PAW file with that core, so every run has the usual one for Ho.", "Excitons absorb light below this gap: by some tens of meV in a covalent semiconductor, by up to several tenths of an eV in an oxide, and by 1 to 4 eV where molecular ions or separate groups, such as NO₂⁻ or VO₄³⁻, hold them.", "Our DFT code gives the quasiparticle levels, and our own scripts extrapolate them in plane waves and k-points and interpolate them onto a denser mesh of k-points.", "Coordinates of k are in the reciprocal axes of the conventional cell.", "The remaining notes are on the crystal's structure and ground state.", "Ho is calculated as trivalent, with its 4f electrons held in the core, so their moment and levels are left out. Its PAW file is pslibrary's, regenerated with an added f projector that was set by agreement with VASP."], "structure": {"cell": {"a": 5.797, "b": 5.87, "c": 10.049, "beta": 125.04}, "sites": [["Sr", "4e", 0.2579, 0.0362, 0.7497], ["Ho", "2a", 0, 0, 0], ["Nb", "2d", 0.5, 0, 0.5], ["O", "4e", 0.1848, 0.0229, 0.2646], ["O", "4e", 0.2668, 0.6984, 0.0406], ["O", "4e", 0.3479, 0.2253, 0.0439]], "relaxed_in": "r²SCAN", "starting_structure": "a calculated one from the Open Quantum Materials Database"}, "values": {"band_gap_eV": 5.43, "gap_type": "indirect, but nearly direct", "valence_top_at": "near k = (0.17, 0, −0.31)", "conduction_bottom_at": "Γ", "least_direct_gap_eV": 5.47, "least_direct_gap_at": "Γ", "numerical_error_eV": 0.08, "quasiparticle_weight_at_valence_top": 0.76, "quasiparticle_weight_at_conduction_bottom": 0.8, "gap_between_the_same_states_in_r²SCAN_eV": 3.83, "gap_between_the_same_states_with_bare_exchange_eV": 14.3}, "ground_state": {"method": "r²SCAN", "program": "our DFT code", "energy_above_hull_meV_per_atom": 0, "band_gap_eV": 3.83, "magnetic_order_without_4f_moments": "none"}, "notes_on_the_results": {"notes": ["At their nearest, the two edges' k-points lie 0.21 Å⁻¹ apart.", "Other k-points, in another valley or along a flat band, lie so near an edge in energy that whether the gap is direct is too close to tell. Taken at face value, the valence band is about as high at a point near k = (0, 0.2, 0.17) as at a point near k = (0.17, 0, −0.31).", "On 24 k-points, with the screening and the empty bands cut off at 100 eV, G₀W₀'s gap is an unconverged 5.12 eV. Extrapolating the mesh, from 8 and 24 points, changes that by +0.01 eV. Extrapolating the basis, by runs with harder PAW files and cutoffs of up to 260 eV on a coarser mesh, and by a remainder that is fitted to higher cutoffs in small cells, changes it by +0.30 eV. An edge lies between the mesh's points, where the correction is interpolated. The numerical error is about ±0.08 eV, mostly from the basis."]}, "run_times": {"this_property": ["Our DFT code, G₀W₀@r²SCAN quasiparticle energies with their ground state, 4 runs (20 atoms): from 17 s (2 k-points, 716 bands, 100 eV screening cutoff) to 82 s (2 k-points, 1,427 bands, 165 eV screening cutoff) on 4 vCPUs (Intel Xeon), summing to 3.3 min.", "Our DFT code, G₀W₀@r²SCAN quasiparticle energies with their ground state, 2 runs (20 atoms): 36 s (2 k-points, 2,745 bands, 260 eV screening cutoff) and 2.1 min (24 k-points, 716 bands, 100 eV screening cutoff) on 16 vCPUs.", "Our DFT code, r²SCAN single point with band energies (20 atoms, 36 k-points, bands at 9 k-points): 22 s on 4 vCPUs (Intel Xeon).", "Together these used 59 vCPU-minutes."]}}